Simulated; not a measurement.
{"material": "amorphous La₄₇Sr₃₀Al₁₂Si₁₁ oxide", "family": "amorphous high-κ oxides", "design": {"base": "La", "second": "Si", "second_percent": 11, "third": "Al", "third_percent": 12, "fourth": "Sr", "fourth_percent": 30, "nitrogen": 0}, "nominal_atomic_percent": {"Al": 4.99, "La": 19.54, "O": 58.42, "Si": 4.57, "Sr": 12.47}, "method": "The learned potential PET-MAD-S 1.6 cooled 6 melts of about 98 atoms (starting temperature 3800 to 4200 K) at 84 to 92 K/ps, with its pressure corrected to DFT's, to 45% of their starting temperature, and then to 300 K in a few ps. r²SCAN+rVV10 then relaxed each glass's atoms and volume at 0 K. Springs kept the hot anions from pairing. So fast a quench leaves more disorder than a real glass has, and the composition may really crystallise or unmix. VASP then calculated the cells in r²SCAN+rVV10 at one k-point, without spin. A cell counts as relaxed if no force is over 0.15 eV/Å. A learned potential proposes how the ions follow a strain or a field, and directions in which it slides are pinned. That can leave one cell's modulus a fifth too high. The moduli are Voigt's averages, an upper bound. Neighbours are counted within 1.32 times the cation's usual distance to its three nearest anions, and their means are over the cations. The mean bond length averages each kind of bond's median. The formation energy is from the elements' crystals and molecules, whose runs had their own cutoff and k-meshes, with no correction. The electrons' responses are plain r²SCAN's. The spectrum is of independent electrons on a finer mesh, with the empty bands raised by HSE06's shift. Tauc's line is fitted where α is 30,000 to 200,000 per cm, and no gap is given where it ends well below the cells' lowest transitions. The index is at 633 nm, from ε∞ in a finite field, with that spectrum's dispersion.", "check_against_measurements": {"summary": "Against measurements on dense films and bulk glasses of oxides and oxynitrides, this method's mean error, and its root-mean-square error in a change, were: density 1% low and 5% (45 cases); Young's modulus 18% low and 21% (29 cases); index 1% high and 3% (34 cases); dielectric constant κ 3% low and 37% (76 cases); Tauc gap 13% low and 23% (31 cases, and 1 with no value). Over amorphous materials of all sorts, they were 1% high and 2% for 50 bond lengths, and 1% high and 13% for 53 coordination numbers. No formation energy or thermal conductivity was compared.", "properties": {"density": {"bar": "met", "least_change_taken_as_resolved": "12%"}, "Young's modulus": {"bar": "missed, with an error in a change of 21% (23% among films), against a bar of 11% and 64% for predicting no change", "least_change_taken_as_resolved": "26%"}, "refractive index": {"bar": "missed, with an error in a change of 4.1% among films, against a bar of 3.5% and 19% for predicting no change", "least_change_taken_as_resolved": "7%"}, "dielectric constant κ": {"bar": "missed, with an error in a change of 37% (45% among films), against a bar of 15% and 90% for predicting no change", "least_change_taken_as_resolved": "57%"}, "Tauc gap": {"bar": "missed, with an error in a change of 23%, against a bar of 9% and 39% for predicting no change", "least_change_taken_as_resolved": "26%"}, "mean bond length": {"bar": "missed, with an error in a change of 2.7% among films, against a bar of 2% and 22% for predicting no change", "least_change_taken_as_resolved": "4%"}, "mean coordination number": {"bar": "missed, with an error in a change of 13% (15% among films), against a bar of 10% and 69% for predicting no change", "least_change_taken_as_resolved": "17%"}}}, "known_limit": "In the comparison with measurements, five of nine films with much La or Zr had a calculated κ of 1.6 to 1.8 times the measured one, though two of LaLuO₃ had a third too little. So a rise in κ that comes from adding either may not be real.", "density_g_per_cm3": {"mean": 5.128, "standard_error": 0.029, "cells": 6}, "youngs_modulus_gpa": {"mean": 71.77, "standard_error": 5.709, "cells": 6}, "refractive_index": {"mean": 1.904, "standard_error": 0.005, "cells": 4}, "static_dielectric_constant": {"mean": 19.001, "standard_error": 0.268, "cells": 4}, "tauc_gap_ev": {"mean": 5.228, "standard_error": 0.09, "cells": 4}, "mean_coordination": {"mean": 5.898, "standard_error": 0.034, "cells": 6}, "mean_bond_length_angstrom": {"mean": 2.381, "standard_error": 0.004, "cells": 6}, "formation_energy_ev_per_atom": {"mean": -3.426, "standard_error": 0.007, "cells": 6}, "reuss_lower_bound_on_youngs_modulus_gpa": 62.435, "neighbours": {"Al": {"O": {"number": 4.069, "median_distance_angstrom": 1.768}}, "La": {"O": {"number": 6.383, "median_distance_angstrom": 2.468}}, "O": {"Al": {"number": 0.343, "median_distance_angstrom": 1.768}, "La": {"number": 2.134, "median_distance_angstrom": 2.468}, "Si": {"number": 0.314, "median_distance_angstrom": 1.637}, "Sr": {"number": 1.41, "median_distance_angstrom": 2.564}}, "Si": {"O": {"number": 4.0, "median_distance_angstrom": 1.637}}, "Sr": {"O": {"number": 6.554, "median_distance_angstrom": 2.564}}}, "spectrum": {"note": "Near and below the gap it includes the defect states that so fast a quench leaves.", "photon_energy_ev": [4.2, 4.7, 5.2, 5.7, 6.2, 6.7, 7.2, 7.7, 8.2], "epsilon_2": [0.0, 0.007, 0.059, 0.239, 0.79, 1.859, 3.193, 3.728, 3.643]}, "notes_on_the_results": {"remarks": ["HSE06's highest filled and lowest empty levels at Γ, which may be a defect's, lie 4.74, 4.75, 4.40, 5.02 eV apart in the cells. It puts the six levels on each side of the gap 1.11 eV further apart, on average, than r²SCAN does.", "Tauc's line is fitted to the cells' mean r²SCAN spectrum of independent electrons, raised by that much, where α is 30,000 to 200,000 cm⁻¹. α first reaches 10,000 cm⁻¹ at 5.35 eV and 100,000 cm⁻¹ at 6.20 eV.", "The cells' own indices are 1.891, 1.902, 1.915, 1.908, and those cells' mean density is 5.165 g/cm³."]}, "run_times": ["melt and quench on the learned potential PET-MAD-S 1.6 (with VASP's single points, to correct its pressure), 6 runs (96 to 99 atoms): 6,848 to 7,139 s each on 4 vCPUs (AMD EPYC).", "r²SCAN+rVV10 relaxation in VASP, 6 runs (96 to 99 atoms): 531 to 4,820 s each on 16 vCPUs (AMD EPYC, Intel Xeon).", "r²SCAN response to a field in VASP, 4 runs (96 to 99 atoms): 1,920 to 3,274 s each on 16 vCPUs (AMD EPYC, Intel Xeon).", "r²SCAN+rVV10 force constants in VASP, 4 runs (96 to 99 atoms): 1,040 to 1,668 s each on 16 vCPUs (AMD EPYC, Intel Xeon).", "r²SCAN+rVV10 elastic constants in VASP, 6 runs (96 to 99 atoms): 1,469 to 2,708 s each on 16 vCPUs (AMD EPYC, Intel Xeon).", "HSE06 levels in VASP, 4 runs (96 to 99 atoms): 464 to 616 s each on 16 vCPUs (AMD EPYC, Intel Xeon).", "r²SCAN optical spectrum in VASP, 4 runs (96 to 99 atoms): 998 to 1,326 s each on 16 vCPUs (AMD EPYC, Intel Xeon)."]}